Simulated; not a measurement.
{"formula": "Ba2Rh2Sb", "space_group": "C2/c", "property": "orbital make-up of the electronic states", "method": {"name": "r²SCAN+rVV10, with Löwdin's projections of the states", "program": "our DFT code", "known_error": "In our tests on 61 crystals, our DFT code and VASP agreed within 0.05 eV on a centre and 1 point on a share nine times in ten, but another choice of orbitals often changes a share by 10 to 60% of itself, and typically moves a centre by 0.1 eV, or by 0.3 for an early metal's d and 0.7 for a metal's p."}, "notes": ["Our DFT code projects the states on free atoms' orbitals, made orthogonal by Löwdin's method, and our own script averages over energy, so counts and shares are approximate.", "A shell's centre is the mean energy of the middle 80% of its filled states, over all its element's atoms, and its marks are the means around their 10% and 90% points. Its count includes its share of the bonds, so a formally empty shell has one too.", "Energies are from the Fermi level, and states are counted down to −12 eV, or −17 for Ba 5p, Sb 5s and Sb 5p. A shell may have gaps between its marks, so its centre is a mean and needn't be a level. Weight in a distant band can pull a mark far out, and the centre too.", "Densities of states are of both spins, and are converged to about 5%, except beside narrow peaks and in dips. Those at the Fermi level are averaged over about 0.1 eV, so beside a steep edge they take in its tail.", "The rest of the states lies in shells that aren't named, such as most elements' outer s, or in no orbital, as between the atoms. Most metals' empty p shells aren't projected on, so their neighbours' counts and shares take in part of that weight.", "The empty d shell of Ba is projected on for the shares, and not for the counts.", "The d shell of Ba is wide enough to take in part of the neighbours' states, so its weight at the Fermi level can be too high.", "These states are calculated without spin–orbit coupling, which would split Ba 5p and Sb 5p."], "values": {"filled_shells": {"Ba 5p": {"electrons_per_atom": 6.0, "centre_eV": -13.66, "lower_mark_eV": -14.2, "upper_mark_eV": -13.0}, "Rh 4d": {"electrons_per_atom": 8.7, "centre_eV": -1.9, "lower_mark_eV": -3.4, "upper_mark_eV": -0.9}, "Sb 5s": {"electrons_per_atom": 1.7, "centre_eV": -9.81, "lower_mark_eV": -10.5, "upper_mark_eV": -6.2}, "Sb 5p": {"electrons_per_atom": 3.8, "centre_eV": -3.37, "lower_mark_eV": -4.8, "upper_mark_eV": -0.8}}, "states_at_the_fermi_level_per_eV_per_atom": 0.2, "mean_states_per_eV_per_atom_in_ranges_from_the_fermi_level": {"−1.5 to 0 eV": 0.9, "−0.3 to 0 eV": 0.25, "0 to 0.3 eV": 0.43, "0 to 1.5 eV": 0.6}, "shares_at_the_fermi_level_percent": {"Rh 4d": 40, "Ba 5d": 28, "Sb 5p": 18, "Sb 5s": 2, "the rest": 13}, "states_at_the_fermi_level_per_eV_per_atom_of_its_element": {"Ba 5d": 0.14, "Rh 4d": 0.19, "Sb 5s": 0.015, "Sb 5p": 0.17}}, "structure": {"cell": {"a": 10.266, "b": 6.255, "c": 8.259, "beta": 101.93}, "sites": [["Ba", "8f", 0.1456, 0.1331, 0.1429], ["Rh", "8f", 0.1318, 0.3665, 0.4992], ["Sb", "4e", 0, 0.6064, 0.25]], "relaxed_in": "r²SCAN+rVV10", "starting_structure": "a calculated one from the Alexandria database"}, "ground_state": {"method": "r²SCAN+rVV10", "program": "our DFT code", "energy_above_hull_meV_per_atom": 78, "magnetic_order": "none"}, "notes_on_the_results": {"notes": ["Within 1.5 eV of the Fermi level the density of states, per eV and atom and averaged over about 0.1 eV, is highest (1.89) at the lower end of that range. Within 1.5 eV of the Fermi level it is lowest (0.15) at −0.05 eV."]}, "run_times": {"this_property": ["Our DFT code, r²SCAN+rVV10 single point with density of states, 2 runs (10 atoms, 245 k-points, 1,352-point k-mesh for the density of states): 52 to 63 s each on 16 vCPUs (AMD EPYC).", "Of these, the runs added for the analysis of the shells (methods run: r²SCAN+rVV10) used 17 vCPU-minutes.", "Of these, the runs added for the analysis of the Fermi level (methods run: r²SCAN+rVV10) used 14 vCPU-minutes.", "A calculation may also rest on runs that weren't added for it."]}}